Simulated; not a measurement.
{"material": "CaSi on diamond(001)", "family": "contacts to diamond", "design": {"semiconductor": "diamond", "face": "(001)", "contact": "CaSi", "termination": null}, "name": "CaSi on diamond(001)", "semiconductor": "diamond", "semiconductor_face": "(001)", "contact": "CaSi", "contact_structure": "CrB type", "contact_space_group": "Cmcm", "spin": "none, so any magnetic order is left out", "terminating_element": null, "segregated_element": null, "method": "Periodic cells of alternating semiconductor and contact, each with two interfaces and its own orientation of the contact, which takes the strain. The learned potential PET-MAD chose each cell's endings and arrangement. Our DFT code then relaxed all but the semiconductor's middle in r²SCAN (PAW, 480 eV). A barrier joins r²SCAN's Fermi level to the bulk's HSE06 band edges through the electrostatic potential in that middle, with spin–orbit coupling in the valence edge. It and the interface energy are means of the cell's two interfaces. The interface energy is against the bulk semiconductor and the strained contact, whose strain energy is the learned potential's, at the chemical potentials given, which are in the middle of any range that is left free, and against the pure element for any added atoms. That with no reservoir has each cell at the potentials that favour it least, of those that the two crystals allow. A relaxation has settled once its forces are under 0.12 eV/Å and the next step promises under 0.03 eV, or once they are under 0.35 eV/Å and two steps have gained under 0.03 eV.", "check_against_measurements": {"summary": "This method failed its comparison with measurements on such contacts. Against published hole barriers of 38 contacts on bare or terminated diamond, it was 0.62 eV off (root mean square), and 0.31 eV too high on average. The difference between two contacts or terminations was 0.66 eV off, which ties with the 0.67 eV of predicting none. Compounds and interface energies are unchecked. That comparison came before terminated faces were made to keep their order, and a rerun of most of those cases was no better. The calculated gap is 5.30 eV, against a measured 5.47 (as quoted by Baumann and Nemanich, Journal of Applied Physics 83, 2072, 1998). So these values are this method's, and aren't known to be a real contact's.", "properties": {}}, "notes": ["with one cell, the barrier is that of the arrangement found, and another search could give a different one", "every interface is clean and at 0 K; the search lets the outer 3 to 4 Å of each crystal mix, which for a reactive metal can take up most or all of the contact, as that may be only 11 Å thick", "the search is short and can miss the lowest arrangement, and the barriers have no image lowering or band bending", "the k-mesh is shifted to leave out the zone's centre, so states at a band's very edge aren't sampled; a negative barrier means that the Fermi level lies in the band, and its size is rough", "VASP supplied the band edges' small steps from the k-mesh to the true extrema, and the spin–orbit shift"], "electron_barrier_eV": 4.03, "hole_barrier_eV": 1.26, "hse06_band_gap_eV": 5.3, "interface_energy_J_per_m2": 3.94, "interface_energy_with_no_reservoir_J_per_m2": 4.13, "values_are": "means over the cells", "cells_without_a_result": 0, "barrier_standard_error_eV": 0.14, "barrier_standard_error_is": "from the 0.14 eV by which such a contact's cells usually scatter", "chemical_potentials_against_the_elements_eV": {"C": 0.0, "Ca": -0.61, "Si": -0.61}, "cells": [{"contact_face": "(010)", "contact_strains_percent": [2.1, -6.6], "area_angstrom2": 50.7, "formula": "C160Ca19Si17", "electron_barrier_eV": 4.03, "hole_barrier_eV": 1.26, "interface_energy_J_per_m2": 3.94, "k_mesh": [6, 4, 1], "largest_force_eV_per_angstrom": 0.196, "relaxation_settled": true, "thickest_mixed_layer_angstrom": 0.0, "contact_atoms": 36, "contact_atoms_over_3.6_angstrom_from_the_semiconductors": 24, "structure_from_the_learned_potential": {"lattice_angstrom": [[2.518, 5.035, 0.0], [-7.553, 5.035, 0.0], [2.545, -1.327, 34.459]], "species": ["Ca", "Ca", "Ca", "Ca", "Si", "Si", "Ca", "Ca", "Si", "C", "C", "C", "C", "C", "C", "C", "C", "C", "C", "C", "C", "C", "C", "C", "C", "C", "C", "C", "C", "C", "C", "C", "C", "C", "C", "C", "C", "C", "C", "C", "C", "C", "C", "C", "C", "C", "C", "C", "C", "C", "C", "C", "C", "C", "C", "C", "C", "C", "C", "C", "C", "C", "C", "C", "C", "C", "C", "C", "C", "C", "C", "C", "C", "C", "C", "C", "C", "C", "C", "C", "C", "C", "C", "C", "C", "C", "C", "C", "C", "C", "C", "C", "C", "C", "C", "C", "C", "C", "C", "C", "C", "C", "C", "C", "C", "C", "C", "C", "C", "C", "C", "C", "C", "C", "C", "C", "C", "C", "C", "C", "C", "C", "C", "C", "C", "C", "C", "C", "C", "C", "C", "C", "C", "C", "C", "C", "C", "C", "C", "C", "C", "C", "C", "C", "C", "C", "C", "C", "C", "C", "C", "C", "C", "C", "C", "C", "C", "C", "C", "C", "C", "C", "C", "C", "C", "C", "C", "C", "C", "Ca", "Ca", "Si", "Si", "Ca", "Ca", "Ca", "Ca", "Ca", "Si", "Si", "Si", "Si", "Si", "Si", "Ca", "Ca", "Ca", "Ca", "Ca", "Ca", "Si", "Si", "Si", "Si", "Si", "Si"], "cartesian_positions_angstrom": [[-4.562, 5.563, -12.571], [-3.028, 2.089, -12.576], [1.222, 3.824, -12.401], [-0.001, 1.272, -9.99], [-3.737, 6.163, -9.728], [-1.304, 6.418, -9.736], [-5.582, 3.81, -9.681], [-2.011, 3.733, -9.623], [1.257, 3.784, -9.388], [-6.296, 5.485, -8.015], [-1.259, 2.05, -8.014], [-3.778, 7.087, -7.944], [-6.296, 7.233, -7.95], [1.26, 5.342, -7.95], [-1.249, 5.505, -7.944], [-3.778, 5.458, -7.93], [-1.252, 7.126, -7.932], [-2.49, 2.407, -7.158], [-5.06, 5.131, -7.163], [-2.515, 7.453, -7.145], [0.02, 0.092, -7.135], [-0.022, 2.42, -7.139], [-0.004, 5.121, -7.134], [-2.514, 5.131, -7.147], [-5.033, 7.46, -7.138], [-5.048, 3.77, -6.323], [-2.503, 3.774, -6.331], [-0.031, 3.774, -6.312], [-5.009, 8.806, -6.318], [0.002, 1.257, -6.144], [-5.048, 6.291, -6.143], [0.008, 6.287, -6.14], [-2.517, 6.29, -6.134], [-3.772, 3.778, -5.406], [1.26, 3.776, -5.406], [-1.268, 3.772, -5.377], [-3.776, 8.814, -5.384], [-1.258, 1.254, -5.293], [-6.297, 6.298, -5.285], [-3.78, 6.285, -5.293], [-1.257, 6.3, -5.294], [1.261, 2.536, -4.45], [-3.776, 5.019, -4.449], [1.257, 5.021, -4.453], [-3.775, 2.53, -4.452], [-1.26, 5.032, -4.449], [-1.261, 2.518, -4.446], [-3.778, 7.559, -4.45], [-6.293, 5.025, -4.446], [-5.036, 7.553, -3.561], [-7.553, 5.036, -3.561], [-2.518, 5.036, -3.561], [-2.518, 7.553, -3.561], [-5.036, 5.036, -3.561], [0.0, 2.518, -3.561], [0.0, 5.036, -3.561], [-2.518, 2.518, -3.561], [-5.036, 8.812, -2.67], [0.0, 1.259, -2.67], [-2.518, 6.294, -2.67], [-5.036, 3.777, -2.67], [-5.036, 6.294, -2.67], [0.0, 3.777, -2.67], [0.0, 6.294, -2.67], [-2.518, 3.777, -2.67], [-3.777, 6.294, -1.78], [-3.777, 8.812, -1.78], [-1.259, 3.777, -1.78], [-1.259, 6.294, -1.78], [-3.777, 3.777, -1.78], [-6.294, 6.294, -1.78], [1.259, 3.777, -1.78], [-1.259, 1.259, -1.78], [-3.777, 7.553, -0.89], [-6.294, 5.036, -0.89], [-1.259, 5.036, -0.89], [-3.777, 2.518, -0.89], [-3.777, 5.036, -0.89], [-6.294, 7.553, -0.89], [1.259, 5.036, -0.89], [-1.259, 2.518, -0.89], [-2.518, 5.036, 0.0], [-2.518, 7.553, 0.0], [0.0, 2.518, 0.0], [0.0, 5.036, 0.0], [-2.518, 2.518, 0.0], [-5.036, 5.036, 0.0], [-5.036, 7.553, 0.0], [-7.553, 5.036, 0.0], [-2.518, 6.294, 0.89], [-5.036, 3.777, 0.89], [0.0, 3.777, 0.89], [0.0, 6.294, 0.89], [-2.518, 3.777, 0.89], [-5.036, 6.294, 0.89], [-5.036, 8.812, 0.89], [0.0, 1.259, 0.89], [-1.259, 3.777, 1.78], [-1.259, 6.294, 1.78], [-6.294, 6.294, 1.78], [1.259, 3.777, 1.78], [-1.259, 1.259, 1.78], [-3.777, 3.777, 1.78], [-3.777, 6.294, 1.78], [-3.777, 8.812, 1.78], [-1.259, 5.036, 2.67], [-1.259, 7.553, 2.67], [-6.294, 7.553, 2.67], [1.259, 5.036, 2.67], [-1.259, 2.518, 2.67], [-3.777, 5.036, 2.67], [-3.777, 7.553, 2.67], [-6.294, 5.036, 2.67], [0.0, 2.518, 3.561], [0.0, 5.036, 3.561], [-5.036, 5.036, 3.561], [-5.036, 7.553, 3.561], [-7.553, 5.036, 3.561], [-2.518, 2.518, 3.561], [-2.518, 5.036, 3.561], [-2.518, 7.553, 3.561], [-2.517, 3.76, 4.45], [-5.037, 8.795, 4.449], [0.004, 6.31, 4.445], [-0.002, 3.762, 4.441], [0.003, 1.271, 4.446], [-5.034, 3.763, 4.46], [-2.51, 6.314, 4.447], [-5.03, 6.306, 4.459], [-1.253, 1.272, 5.324], [-1.26, 3.768, 5.331], [-1.257, 6.314, 5.33], [1.259, 3.762, 5.325], [-3.783, 8.806, 5.348], [-3.775, 3.77, 5.349], [-6.292, 6.303, 5.344], [-3.764, 6.319, 5.348], [-1.257, 5.043, 6.156], [1.265, 5.035, 6.153], [-3.778, 5.044, 6.192], [-6.297, 5.038, 6.2], [-1.259, 2.513, 6.266], [-6.285, 7.551, 6.278], [-3.771, 2.525, 6.285], [-3.771, 7.562, 6.301], [0.004, 5.042, 6.964], [2.494, 5.039, 7.041], [-2.496, 5.038, 7.033], [-5.036, 5.042, 7.056], [0.002, 2.522, 7.187], [-2.508, 2.529, 7.192], [-2.509, 7.56, 7.226], [-5.034, 7.556, 7.225], [-0.004, 3.886, 7.937], [-0.004, 6.199, 7.934], [-0.01, 1.178, 8.049], [-2.511, 3.868, 8.052], [-5.049, 8.91, 8.057], [-5.039, 3.888, 8.057], [-5.038, 6.195, 8.058], [-2.51, 6.202, 8.05], [1.19, 5.872, 8.814], [-1.198, 4.22, 8.82], [1.202, 4.236, 8.823], [-1.21, 5.854, 8.823], [-6.315, 5.869, 8.869], [-3.761, 4.213, 8.871], [-6.334, 4.232, 8.915], [-3.741, 5.849, 8.913], [-2.454, 7.757, 10.272], [-5.107, 7.349, 10.281], [0.062, 3.747, 10.424], [-0.065, 6.336, 10.42], [0.026, 0.536, 10.956], [-2.551, 4.509, 10.962], [-0.758, 6.705, 13.445], [0.761, 3.345, 13.45], [-5.038, 5.024, 13.554], [-3.777, 7.541, 14.252], [-0.414, 0.798, 14.231], [-2.105, 4.22, 14.233], [-2.929, 5.87, 15.75], [-4.628, 9.214, 15.748], [-1.259, 2.507, 15.707], [-5.889, 6.697, 16.513], [-0.002, 5.025, 16.502], [-4.186, 3.35, 16.512], [-2.932, 5.881, 18.917], [-4.614, 9.184, 18.913], [-1.254, 2.499, 18.893], [-5.876, 6.667, 19.658], [0.004, 5.018, 19.676], [-4.186, 3.362, 19.66], [-5.031, 5.011, 21.174], [0.829, 3.282, 21.154], [-0.816, 6.751, 21.161]]}, "structure_relaxed_in_r2scan": {"lattice_angstrom": [[2.518, 5.035, 0.0], [-7.553, 5.035, 0.0], [2.522, -1.281, 34.546]], "species": ["Ca", "Ca", "Ca", "Ca", "Si", "Si", "Ca", "Ca", "Si", "C", "C", "C", "C", "C", "C", "C", "C", "C", "C", "C", "C", "C", "C", "C", "C", "C", "C", "C", "C", "C", "C", "C", "C", "C", "C", "C", "C", "C", "C", "C", "C", "C", "C", "C", "C", "C", "C", "C", "C", "C", "C", "C", "C", "C", "C", "C", "C", "C", "C", "C", "C", "C", "C", "C", "C", "C", "C", "C", "C", "C", "C", "C", "C", "C", "C", "C", "C", "C", "C", "C", "C", "C", "C", "C", "C", "C", "C", "C", "C", "C", "C", "C", "C", "C", "C", "C", "C", "C", "C", "C", "C", "C", "C", "C", "C", "C", "C", "C", "C", "C", "C", "C", "C", "C", "C", "C", "C", "C", "C", "C", "C", "C", "C", "C", "C", "C", "C", "C", "C", "C", "C", "C", "C", "C", "C", "C", "C", "C", "C", "C", "C", "C", "C", "C", "C", "C", "C", "C", "C", "C", "C", "C", "C", "C", "C", "C", "C", "C", "C", "C", "C", "C", "C", "C", "C", "C", "C", "C", "C", "Ca", "Ca", "Si", "Si", "Ca", "Ca", "Ca", "Ca", "Ca", "Si", "Si", "Si", "Si", "Si", "Si", "Ca", "Ca", "Ca", "Ca", "Ca", "Ca", "Si", "Si", "Si", "Si", "Si", "Si"], "cartesian_positions_angstrom": [[-4.532, 5.52, -12.594], [-3.031, 2.068, -12.595], [1.245, 3.794, -12.394], [-0.002, 1.266, -9.967], [-3.752, 6.158, -9.716], [-1.285, 6.429, -9.716], [-5.602, 3.816, -9.641], [-1.976, 3.738, -9.612], [1.255, 3.782, -9.391], [-6.298, 5.495, -8.016], [-1.255, 2.058, -8.013], [-3.791, 7.081, -7.945], [-6.294, 7.249, -7.949], [1.261, 5.344, -7.947], [-1.244, 5.511, -7.943], [-3.776, 5.458, -7.92], [-1.261, 7.132, -7.92], [-2.495, 2.414, -7.15], [-5.059, 5.139, -7.152], [-2.528, 7.469, -7.139], [0.015, 0.092, -7.135], [-0.012, 2.425, -7.135], [0.006, 5.115, -7.13], [-2.509, 5.124, -7.139], [-5.04, 7.477, -7.131], [-5.049, 3.785, -6.323], [-2.499, 3.771, -6.325], [-0.024, 3.771, -6.315], [-5.016, 8.82, -6.312], [0.0, 1.259, -6.15], [-5.042, 6.3, -6.144], [0.008, 6.29, -6.142], [-2.518, 6.296, -6.137], [-3.774, 3.778, -5.408], [1.255, 3.775, -5.398], [-1.259, 3.776, -5.381], [-3.776, 8.812, -5.384], [-1.256, 1.257, -5.293], [-6.296, 6.295, -5.295], [-3.779, 6.293, -5.294], [-1.256, 6.299, -5.293], [1.259, 2.527, -4.452], [-3.777, 5.025, -4.453], [1.259, 5.024, -4.452], [-3.776, 2.532, -4.453], [-1.26, 5.031, -4.448], [-1.26, 2.524, -4.448], [-3.775, 7.561, -4.448], [-6.293, 5.028, -4.449], [-5.036, 7.553, -3.561], [-7.553, 5.036, -3.561], [-2.518, 5.036, -3.561], [-2.518, 7.553, -3.561], [-5.036, 5.036, -3.561], [0.0, 2.518, -3.561], [0.0, 5.036, -3.561], [-2.518, 2.518, -3.561], [-5.036, 8.812, -2.67], [0.0, 1.259, -2.67], [-2.518, 6.294, -2.67], [-5.036, 3.777, -2.67], [-5.036, 6.294, -2.67], [0.0, 3.777, -2.67], [0.0, 6.294, -2.67], [-2.518, 3.777, -2.67], [-3.777, 6.294, -1.78], [-3.777, 8.812, -1.78], [-1.259, 3.777, -1.78], [-1.259, 6.294, -1.78], [-3.777, 3.777, -1.78], [-6.294, 6.294, -1.78], [1.259, 3.777, -1.78], [-1.259, 1.259, -1.78], [-3.777, 7.553, -0.89], [-6.294, 5.036, -0.89], [-1.259, 5.036, -0.89], [-3.777, 2.518, -0.89], [-3.777, 5.036, -0.89], [-6.294, 7.553, -0.89], [1.259, 5.036, -0.89], [-1.259, 2.518, -0.89], [-2.518, 5.036, 0.0], [-2.518, 7.553, 0.0], [0.0, 2.518, 0.0], [0.0, 5.036, 0.0], [-2.518, 2.518, 0.0], [-5.036, 5.036, 0.0], [-5.036, 7.553, 0.0], [-7.553, 5.036, 0.0], [-2.518, 6.294, 0.89], [-5.036, 3.777, 0.89], [0.0, 3.777, 0.89], [0.0, 6.294, 0.89], [-2.518, 3.777, 0.89], [-5.036, 6.294, 0.89], [-5.036, 8.812, 0.89], [0.0, 1.259, 0.89], [-1.259, 3.777, 1.78], [-1.259, 6.294, 1.78], [-6.294, 6.294, 1.78], [1.259, 3.777, 1.78], [-1.259, 1.259, 1.78], [-3.777, 3.777, 1.78], [-3.777, 6.294, 1.78], [-3.777, 8.812, 1.78], [-1.259, 5.036, 2.67], [-1.259, 7.553, 2.67], [-6.294, 7.553, 2.67], [1.259, 5.036, 2.67], [-1.259, 2.518, 2.67], [-3.777, 5.036, 2.67], [-3.777, 7.553, 2.67], [-6.294, 5.036, 2.67], [0.0, 2.518, 3.561], [0.0, 5.036, 3.561], [-5.036, 5.036, 3.561], [-5.036, 7.553, 3.561], [-7.553, 5.036, 3.561], [-2.518, 2.518, 3.561], [-2.518, 5.036, 3.561], [-2.518, 7.553, 3.561], [-2.52, 3.763, 4.448], [-5.03, 8.796, 4.452], [-0.0, 6.309, 4.447], [0.001, 3.762, 4.447], [0.003, 1.273, 4.449], [-5.037, 3.766, 4.457], [-2.516, 6.31, 4.452], [-5.032, 6.305, 4.457], [-1.255, 1.274, 5.33], [-1.262, 3.765, 5.329], [-1.262, 6.313, 5.337], [1.266, 3.758, 5.333], [-3.776, 8.801, 5.357], [-3.777, 3.767, 5.346], [-6.293, 6.304, 5.345], [-3.772, 6.303, 5.352], [-1.261, 5.037, 6.161], [1.262, 5.034, 6.158], [-3.773, 5.032, 6.201], [-6.297, 5.039, 6.202], [-1.253, 2.52, 6.271], [-6.289, 7.546, 6.286], [-3.775, 2.527, 6.288], [-3.775, 7.55, 6.3], [0.001, 5.036, 6.972], [2.497, 5.038, 7.047], [-2.497, 5.032, 7.048], [-5.035, 5.034, 7.061], [0.0, 2.514, 7.198], [-2.508, 2.52, 7.196], [-2.513, 7.558, 7.225], [-5.036, 7.548, 7.226], [-0.003, 3.878, 7.944], [0.001, 6.193, 7.945], [-0.012, 1.182, 8.049], [-2.507, 3.851, 8.048], [-5.05, 8.902, 8.045], [-5.036, 3.877, 8.051], [-5.035, 6.193, 8.051], [-2.506, 6.204, 8.046], [1.198, 5.858, 8.82], [-1.199, 4.212, 8.82], [1.2, 4.216, 8.822], [-1.203, 5.854, 8.822], [-6.32, 5.869, 8.876], [-3.751, 4.202, 8.875], [-6.335, 4.212, 8.907], [-3.737, 5.858, 8.908], [-2.448, 7.79, 10.297], [-5.107, 7.316, 10.298], [0.077, 3.761, 10.449], [-0.08, 6.308, 10.45], [0.028, 0.514, 10.963], [-2.548, 4.518, 10.965], [-0.747, 6.712, 13.446], [0.742, 3.352, 13.446], [-5.038, 5.032, 13.652], [-3.779, 7.549, 14.21], [-0.429, 0.803, 14.262], [-2.093, 4.225, 14.262], [-2.921, 5.882, 15.746], [-4.637, 9.216, 15.745], [-1.261, 2.514, 15.737], [-5.907, 6.712, 16.561], [-0.002, 5.032, 16.533], [-4.168, 3.351, 16.562], [-2.938, 5.891, 18.94], [-4.62, 9.207, 18.938], [-1.261, 2.515, 18.904], [-5.88, 6.677, 19.706], [-0.003, 5.033, 19.7], [-4.194, 3.383, 19.708], [-5.038, 5.029, 21.231], [0.828, 3.302, 21.153], [-0.833, 6.762, 21.161]]}}], "notes_on_the_results": {"notes": ["the search could add or remove atoms at the chemical potentials given, as if from a reservoir, and the interface energy includes what that gained; had the two crystals been their only source, with pure elements left over, the same cells would give 4.13 J/m², or less if those elements reacted in turn"]}, "run_times": ["structure search with the learned potential PET-MAD (196 atoms): 869 s on 16 vCPUs (Intel Xeon).", "r²SCAN relaxation in our DFT code (196 atoms): 309 s on 16 vCPUs (AMD EPYC).", "r²SCAN single point in our DFT code (196 atoms): 328 s on 16 vCPUs (AMD EPYC)."]}